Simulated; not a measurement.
{"formula": "Na2RhF8", "space_group": "C2/m", "property": "band gap", "method": {"name": "HSE06, without phonons or spin–orbit coupling", "program": "dft", "known_error": "In our one test on a magnet of a 4d or 5d metal HSE06's gap was about 2 eV wider than the measured one, and in 44 magnetic insulators of 3d metals it missed by 0.7 eV on average."}, "notes": ["Whether the gap is direct is judged in the zone of the magnetic cell, which is twice as large as the crystal's primitive cell and folds its bands.", "The remaining notes are on the crystal's structure and ground state.", "r²SCAN can choose the wrong magnetic order, or give one to a crystal that really has none."], "caution": "The crystal's structure or ground state is in some doubt; see the notes after the results.", "values": {"band_gap_eV": 2.16, "gap_type": "direct", "least_direct_gap_eV": 2.16}, "structure": {"cell": {"a": 9.716, "b": 7.212, "c": 4.692, "beta": 113.26}, "sites": [["Na", "4i", 0.3344, 0, 0.6613], ["Rh", "2a", 0, 0, 0], ["F", "4i", 0.1192, 0, 0.78], ["F", "4i", 0.424, 0, 0.2814], ["F", "8j", 0.1275, 0.1804, 0.2638]], "relaxed_in": "r²SCAN", "starting_structure": "a calculated one from the Alexandria database"}, "ground_state": {"method": "r²SCAN", "program": "dft", "energy_above_hull_meV_per_atom": 23, "band_gap_eV": 0.52, "magnetic_order": "antiferromagnetic"}, "notes_on_the_results": {"notes": ["The remaining notes are on the crystal's structure and ground state.", "The ground state leaves out spin–orbit coupling, which is strong on Rh, and can change or remove the moments, and with them the order and any gap."]}, "run_times": {"this_property": ["HSE06 single point with band energies (22 atoms, 30 k-points, bands at 8 k-points, spin-polarised): 81 s on 16 vCPUs (Intel Xeon)."]}}